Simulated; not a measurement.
{"formula": "Zr2TiBi", "space_group": "P4/mmm", "property": "Bader charges", "method": {"name": "r²SCAN, with Bader's analysis of the density", "program": "our DFT code", "known_error": "In our tests on over 100 crystals, our DFT code's and VASP's mean charges of an element differed by 0.01 e in the median, and by about 0.3 e at most, in perchlorates, where our DFT code's match a calculation with all the electrons."}, "notes": ["A Bader charge is not an oxidation state: in a salt it's usually smaller, and in an alloy it also counts how the atoms share the space.", "Our own script averages the atoms' charges, and gives any maximum of the density on a bond between two like atoms of a non-metal or metalloid to those atoms.", "Electrons between the atoms, as in an electride, count as an atom's unless the density has a maximum there.", "The values leave out spin–orbit coupling.", "The remaining notes are on the crystal's structure and ground state.", "r²SCAN can give a metal moments that are too large, or that the real one lacks, and can choose the wrong order."], "values": {"mean_charges_e": {"Zr": 0.53, "Ti": 0.32, "Bi": -1.38}, "mean_basin_volumes_Å3": {"Zr": 20.6, "Ti": 17.5, "Bi": 30.4}}, "structure": {"cell": {"a": 3.764, "c": 6.287}, "sites": [["Zr", "2g", 0, 0, 0.247], ["Ti", "1c", 0.5, 0.5, 0], ["Bi", "1d", 0.5, 0.5, 0.5]], "relaxed_in": "r²SCAN", "starting_structure": "a calculated one from the Alexandria database"}, "ground_state": {"method": "r²SCAN", "program": "our DFT code", "energy_above_hull_meV_per_atom": 62, "magnetic_order": "antiferromagnetic"}, "run_times": {"this_property": ["Our DFT code, r²SCAN single point with Bader charges (8 atoms, 512 k-points, spin-polarised): 30 s on 4 vCPUs (AMD EPYC)."]}}